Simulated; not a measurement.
{"formula": "Sc3Ag8", "space_group": "C2/m", "property": "orbital make-up of the electronic states", "method": {"name": "r²SCAN, with Löwdin's projections of the states", "program": "our DFT code", "known_error": "In our tests on 61 crystals, our DFT code and VASP agreed within 0.05 eV on a centre and 1 point on a share nine times in ten, but another choice of orbitals often changes a share by 10 to 60% of itself, and typically moves a centre by 0.1 eV, or by 0.3 for an early metal's d and 0.7 for a metal's p."}, "notes": ["Our DFT code projects the states on free atoms' orbitals, made orthogonal by Löwdin's method, and our own script averages over energy, so counts and shares are approximate.", "A shell's centre is the mean energy of the middle 80% of its filled states, over all its element's atoms, and its marks are the means around their 10% and 90% points. Its count includes its share of the bonds, so a formally empty shell has one too.", "Energies are from the Fermi level, and states are counted down to −12 eV, or −17 for Sc 3d. A shell may have gaps between its marks, so its centre is a mean and needn't be a level. Weight in a distant band can pull a mark far out, and the centre too.", "Densities of states are of both spins, and are converged to about 5%, except beside narrow peaks and in dips. Those at the Fermi level are averaged over about 0.1 eV, so beside a steep edge they take in its tail.", "The rest of the states lies in shells that aren't named, such as most elements' outer s, or in no orbital, as between the atoms. Most metals' empty p shells aren't projected on, so their neighbours' counts and shares take in part of that weight.", "The d shell of Sc is wide enough to take in part of the neighbours' states, so its weight in the filled states and at the Fermi level can be too high."], "structure": {"cell": {"a": 9.362, "b": 4.051, "c": 10.893, "beta": 104.49}, "sites": [["Sc", "2a", 0, 0, 0], ["Sc", "4i", 0.1033, 0, 0.6428], ["Ag", "4i", 0.1706, 0, 0.2721], ["Ag", "4i", 0.2749, 0, 0.9084], ["Ag", "4i", 0.3674, 0, 0.544], ["Ag", "4i", 0.4493, 0, 0.1778]], "relaxed_in": "r²SCAN", "starting_structure": "a calculated one from the Alexandria database"}, "values": {"filled_shells": {"Sc 3d": {"electrons_per_atom": 1.9, "centre_eV": -2.11, "lower_mark_eV": -5.9, "upper_mark_eV": -0.2}, "Ag 4d": {"electrons_per_atom": 9.8, "centre_eV": -5.25, "lower_mark_eV": -6.3, "upper_mark_eV": -4.1}}, "states_at_the_fermi_level_per_eV_per_atom": 0.47, "mean_states_per_eV_per_atom_in_ranges_from_the_fermi_level": {"−1.5 to 0 eV": 0.4, "−0.3 to 0 eV": 0.48, "0 to 0.3 eV": 0.41, "0 to 1.5 eV": 0.72}, "shares_at_the_fermi_level_percent": {"Sc 3d": 54, "Ag 4d": 7, "the rest": 39}, "states_at_the_fermi_level_per_eV_per_atom_of_its_element": {"Sc 3d": 0.93, "Ag 4d": 0.046}}, "ground_state": {"method": "r²SCAN", "program": "our DFT code", "energy_above_hull_meV_per_atom": 48, "magnetic_order": "none"}, "notes_on_the_results": {"notes": ["Within 1.5 eV of the Fermi level the density of states, per eV and atom and averaged over about 0.1 eV, is highest (1.16) at the upper end of that range. Within 1.5 eV of the Fermi level it is lowest (0.30) at the lower end of that range."]}, "run_times": {"this_property": ["Our DFT code, r²SCAN single point with density of states (11 atoms, 400 k-points, 2,268-point k-mesh for the density of states): 98 s on 16 vCPUs (Intel Xeon)."]}}